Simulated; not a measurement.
{"formula": "Ra4GdIr3O12", "space_group": "R-3m", "property": "band gap", "method": {"name": "HSE06, without phonons or spin–orbit coupling", "program": "The DFT code (and the DFT code for the ground state's spin–orbit coupling)", "known_error": "In our one test on a magnet of a 4d or 5d metal HSE06's gap was about 2 eV wider than the measured one, and in 44 magnetic insulators of 3d metals it missed by 0.7 eV on average."}, "notes": ["Whether the gap is direct is judged in the zone of the magnetic cell, which is twice as large as the crystal's primitive cell and folds its bands.", "HSE06 with spin–orbit coupling isn't set up here for magnets.", "Spin–orbit coupling, which is left out, may change this gap.", "The remaining notes are on the crystal's structure and ground state.", "Nearly all the compounds of Ra from which the hull is built are copies of like elements' compounds, so a missing competing phase is likelier than usual.", "The ground state's two gaps alone don't show whether spin–orbit coupling has inverted the bands.", "Without a U, r²SCAN can turn an insulating oxide or halide with moments into a metal.", "The magnetic orders were compared without spin–orbit coupling, which is strong on Ir, and can change which is lowest.", "r²SCAN can give a metal moments that are too large, or that the real one lacks, and can choose the wrong order."], "caution": "Some of these results are doubtful; see the notes after them.", "structure": {"cell": {"a": 5.996, "c": 29.537}, "sites": [["Ra", "6c", 0, 0, 0.1291], ["Ra", "6c", 0, 0, 0.2864], ["Gd", "3a", 0, 0, 0], ["Ir", "3b", 0, 0, 0.5], ["Ir", "6c", 0, 0, 0.4141], ["O", "18h", 0.1537, 0.8463, 0.4576], ["O", "18h", 0.1556, 0.8444, 0.6231]], "relaxed_in": "r²SCAN", "starting_structure": "a guess, made by putting other elements into another crystal's structure, with its cell estimated from like compounds, by learned potentials and a fit to DFT's volumes"}, "values": {"band_gap_eV": 1.1, "gap_type": "direct", "least_direct_gap_eV": 1.1, "band_gap_with_spin_orbit_eV": null}, "ground_state": {"method": "r²SCAN", "program": "The DFT code, and the DFT code for spin–orbit coupling, in r²SCAN's locally collinear form", "energy_above_hull_meV_per_atom": 0, "band_gap_eV": 0.0, "band_gap_with_spin_orbit_eV": 0.08, "magnetic_order": "antiferromagnetic", "kind_of_order_is_decided_in_this_method": false}, "notes_on_the_results": {"notes": ["HSE06 was started in more than one way, since it can stay in whichever state of an open shell it begins with.", "The run that is given began from a filling of the orbitals that a search in PBEsol+U had found, with a U on the d or f orbitals in its semilocal first stage alone.", "It ends 0.7 meV per atom below the state that HSE06 reaches from r²SCAN's moments alone, on the same structure.", "Its orbitals have less symmetry than the structure, which wasn't relaxed in that state.", "A distortion would probably widen the gap, and an edge may lie at only some of the k-points that the structure makes equivalent.", "Another state of the electrons lies only 0.7 meV per atom above this one in HSE06, and has a gap of about 0.8 eV, so the result hangs on a very small difference in energy.", "HSE06 can hold up moments and open a false gap in a compound of a 4d or 5d metal that is really a metal, as many ruthenates and molybdates are.", "The structure was relaxed as a metal's, since r²SCAN leaves it no gap.", "The remaining notes are on the crystal's structure and ground state.", "The crystal's relaxation began in space group C2/m with 20 atoms in the primitive cell, and ended within 0.03 Å of the higher symmetry of space group R-3m.", "The ground state's Fermi level lies about 0.3 eV below a gap of about 0.4 eV, with 4 holes between them for every 40 atoms.", "The run with the coupling has a gap of 0.08 eV, and the ground state has none without it, where one under 0.05 eV counts as none.", "With spin–orbit coupling, Ir's spin density can point many ways within each atom, and r²SCAN has no unique form for that. The run with it takes the locally collinear form, which follows the spin's direction at each point. The gap and Ir's spin can depend strongly on that choice, and on the code. The projected form, which is the DFT code's default and takes only the spin along one axis, tends to give narrower gaps, and the multicollinear form wider ones. None is known to be the most accurate."]}, "run_times": {"this_property": ["HSE06 single point with band energies, 2 runs (40 atoms, 9 k-points, bands at 3 k-points, spin-polarised): 2.4 to 4.0 min each on 32 vCPUs (Intel Xeon).", "PBEsol+U single point, 4 runs (40 atoms, 9 k-points, spin-polarised): 2.6 to 5.4 min each on 4 vCPUs (Intel Xeon), summing to 16 min.", "PBEsol+U single point (40 atoms, 9 k-points, spin-polarised): 21 min on 16 vCPUs (Intel Xeon).", "PBEsol+U search for the lowest filling of the orbitals (40 atoms, 9 k-points, spin-polarised, light settings): 12 min on 16 vCPUs (Intel Xeon).", "PBEsol+U single point, with its SCF unconverged, 2 runs (40 atoms, 9 k-points, spin-polarised): 9.3 to 14 min each on 4 vCPUs (Intel Xeon).", "HSE06 single point with band energies, with its SCF unconverged (40 atoms, 9 k-points, bands at 1 k-point, spin-polarised): 2.7 min on 32 vCPUs (Intel Xeon).", "HSE06 single point with band energies (40 atoms, 9 k-points, bands at 1 k-point, spin-polarised): 14 min on 32 vCPUs (Intel Xeon).", "Together these used 24 vCPU-hours."]}}